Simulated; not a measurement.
{"formula": "Ba3(BO3)Br3", "space_group": "P-1", "property": "spin–orbit splittings at the band edges", "method": {"name": "r²SCAN with spin–orbit coupling", "program": "dft", "known_error": "In our tests on 11 semiconductors with no atom heavier than tellurium, r²SCAN's split-off energies were typically 5% under the measured ones (in Carrier and Wei, arXiv:cond-mat/0403409), while its gaps are usually too narrow, and its spin splittings have had only one test against measurement (Sakano et al., arXiv:1205.3005)."}, "notes": ["The bands, and so the gap, were made self-consistent with spin–orbit coupling, with no atom moved.", "The crystal has an inversion, which with time reversal keeps every level twofold, so no band's spins are split.", "Coordinates of k are in the reciprocal axes of the conventional cell.", "The remaining notes are on the crystal's structure and ground state.", "The gap in r²SCAN+rVV10 is typically 20 to 30% too narrow, by our tests."], "structure": {"cell": {"a": 9.222, "b": 9.263, "c": 12.924, "alpha": 92.62, "beta": 98.49, "gamma": 116.28}, "sites": [["Ba", "2i", 0.1195, 0.9732, 0.7498], ["Ba", "2i", 0.1398, 0.5044, 0.3936], ["Ba", "2i", 0.2218, 0.4504, 0.0757], ["Ba", "2i", 0.2547, 0.0741, 0.4791], ["Ba", "2i", 0.3271, 0.4882, 0.7343], ["Ba", "2i", 0.3412, 0.0141, 0.1432], ["B", "2i", 0.0766, 0.2566, 0.5515], ["B", "2i", 0.2368, 0.2408, 0.2418], ["O", "2i", 0.0159, 0.1771, 0.4503], ["O", "2i", 0.0774, 0.4032, 0.5768], ["O", "2i", 0.132, 0.311, 0.2395], ["O", "2i", 0.1488, 0.1947, 0.6267], ["O", "2i", 0.1975, 0.094, 0.2806], ["O", "2i", 0.3709, 0.3075, 0.1929], ["Br", "1a", 0, 0, 0], ["Br", "1h", 0.5, 0.5, 0.5], ["Br", "2i", 0.0235, 0.6545, 0.1608], ["Br", "2i", 0.2821, 0.7821, 0.9117], ["Br", "2i", 0.3636, 0.8113, 0.6083], ["Br", "2i", 0.3861, 0.2894, 0.9298], ["Br", "2i", 0.4493, 0.7624, 0.2907]], "relaxed_in": "r²SCAN+rVV10", "starting_structure": "a calculated one from the Materials Project"}, "values": {"r²SCAN_gap_without_the_coupling_eV": 4.65, "r²SCAN_gap_with_the_coupling_eV": 4.65, "valence_top_at": "zone-boundary point k = (−0.5, 0.5, 0.5)", "conduction_bottom_at": "Γ", "valence_spin_splitting_meV": 0, "valence_spin_splitting_coefficient_α_eV_Å": 0, "conduction_spin_splitting_meV": 0, "conduction_spin_splitting_coefficient_α_eV_Å": 0}, "ground_state": {"method": "r²SCAN+rVV10", "program": "dft", "energy_above_hull_meV_per_atom": 0, "magnetic_order": "none"}, "notes_on_the_results": {"notes": ["Without the coupling, neither edge is a threefold level that lies clear of the other bands, so no split-off energy is given."]}, "run_times": {"this_property": ["r²SCAN single point, 2 runs (40 atoms): 13 s (12 k-points) and 22 s (48 k-points) on 16 vCPUs (AMD EPYC).", "r²SCAN single point with band energies, 2 runs (40 atoms, 12 k-points): 22 s (bands at 29 k-points) and 76 s (bands at 95 k-points) on 16 vCPUs (AMD EPYC).", "r²SCAN+SOC single point with band energies (40 atoms, 12 k-points, with a search for the band edges over many further k-points): 77 s on 16 vCPUs (AMD EPYC).", "Together these used 56 vCPU-minutes."]}}